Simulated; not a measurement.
{"formula": "BaAlBrCl4", "space_group": "C2/m", "property": "refractive index and optical absorption", "method": {"name": "r²SCAN+rVV10 by independent particles, moved to HSE06's gap, without excitons, local fields, phonons or spin–orbit coupling", "program": "dft", "known_error": "In our tests on 54 crystals with direct gaps over 1.2 eV, it missed the refractive index measured below the gap by 3% on average, while Abbe numbers were about a quarter too high, and absorption near the edge was often only half the measured."}, "notes": ["The onsets rest on HSE06's gap, which is too narrow in such halides, and leave out excitons, which lower a real edge and so take back part of that error. In our tests on five, that gap lay from 1.5 eV under the measured edge of absorption to 0.3 above it.", "The remaining notes are on the crystal's structure and ground state.", "The gap of a halide in r²SCAN+rVV10 is typically 25 to 35% too narrow, by our tests."], "caution": "Some of these results are doubtful; see the notes after them.", "values": {"refractive_index_at_long_wavelengths": 1.64, "electronic_permittivity": 2.68, "refractive_index_at_589_nm": 1.66, "refractive_index_at_589_nm_by_polarisation": {"along b": 1.62, "at 8° from c": 1.67, "nearly perpendicular to the bc plane": 1.69}, "birefringence_at_long_wavelengths": 0.062, "birefringence_at_589_nm": 0.068, "abbe_number": 40, "onset_of_direct_absorption_at_1_per_μm_eV": 5.69, "onset_above_band_gap_eV": 0.32, "onset_of_direct_absorption_at_10_per_μm_eV": 6.16, "direct_absorption_at_589_nm_per_μm": 0, "efficiency_of_an_ideal_solar_cell_0.5_μm_thick_by_direct_absorption_percent": 0.0}, "structure": {"cell": {"a": 12.001, "b": 9.655, "c": 8.596, "beta": 104}, "sites": [["Ba", "4i", 0.199, 0, 0.1249], ["Al", "4i", 0.3625, 0, 0.7386], ["Br", "4i", 0.0368, 0, 0.7859], ["Cl", "4i", 0.24, 0, 0.5147], ["Cl", "4i", 0.4665, 0, 0.2913], ["Cl", "8j", 0.1609, 0.3266, 0.1116]], "relaxed_in": "r²SCAN+rVV10", "starting_structure": "a calculated one from the Alexandria database"}, "ground_state": {"method": "r²SCAN+rVV10", "program": "dft", "energy_above_hull_meV_per_atom": 93, "magnetic_order": "none"}, "notes_on_the_results": {"notes": ["Every transition is moved up by 0.61 eV, which makes the least direct gap 5.37 eV, as in HSE06. That is also its band gap.", "The transition across r²SCAN+rVV10's least direct gap, at Γ, is weak: its Kane energy 2|p|²/m is 0.46 eV, as a mean over polarisations. The first transition at that point whose mean Kane energy is 1 eV or more lies 0.40 eV higher.", "Direct absorption that is under 1 per μm, but can still matter in a thick piece, begins at the least direct gap of 5.37 eV.", "Some polarisation reaches 1 per μm at 5.45 eV, and at 5.78 eV all of them do, a spread of 0.33 eV. The first polarisation lies at 7° from c and the last at 10° from a, 59° apart.", "Up to 12 eV, the mean ε₂, smoothed by 0.1 eV, has peaks of 1.3 at 6.6 eV, 3.2 at 8.8 eV and 3.7 at 10.2 eV.", "Spin–orbit coupling, which is left out, narrows the band gap by 0.08 eV, and may move the onsets by as much."]}, "run_times": {"this_property": ["HSE06 single point with band energies (14 atoms, 12 k-points, bands at 3 k-points): 12 s on 16 vCPUs (Intel Xeon).", "r²SCAN+rVV10 single point with independent-particle optics (14 atoms, 45 k-points, 141 bands, k·p interpolation between the k-points): 67 s on 4 vCPUs (Intel Xeon).", "r²SCAN+rVV10 single point with independent-particle optics (14 atoms, 45 k-points, 1 k-point for the optics, 55 empty bands): 57 s on 4 vCPUs (Intel Xeon).", "Together these used 11 vCPU-minutes."]}}